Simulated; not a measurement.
{"property": "adsorption energy", "adsorbate": "Ga(acac)3", "adsorbate_name": "tris(acetylacetonato)gallium", "adsorbate_formula": "C15H21GaO6", "surface": "α-cristobalite SiO₂(101) with 4.9 single silanols per nm²", "series": ["Adsorption of compounds of Ga on α-cristobalite SiO₂(101) with 4.9 single silanols per nm², changing the ligands", "Adsorption of the compounds M(acac)3 on α-cristobalite SiO₂(101) with 4.9 single silanols per nm², changing the central atom M", "Adsorption of Ga(acac)3 on the metals, nitrides and oxides that meet in selective deposition, changing the surface"], "definition": "The energy of the slab with one adsorbate, less those of the relaxed clean slab and the free adsorbate, so that a negative one means binding. It has no zero-point, thermal or spin–orbit term.", "method": "Plane-wave PAW DFT, with a dipole correction and Gaussian smearing of 0.01 eV, extrapolated to none. r²SCAN+rVV10 relaxed the slabs at a cutoff of 570 eV with the Γ point. rev-vdW-DF2, RPBE-D3, HSE06-D3 and ωB97M-V are self-consistent single points on those structures, at 510 eV (570 for ωB97M-V). D3 is the dftd3 library's, with zero damping for RPBE and Becke–Johnson damping for HSE06. The free adsorbate is in a box, at Γ, relaxed from a conformer that the learned potential OrbMol chose. The DFT code's cutoffs are the middle of a smooth edge, and its single points have its search for lower electronic states. The slab's runs have no spin, and that with the adsorbate was tested for a magnetic state.", "slab": "The slab was cut from the bulk crystal, with two sheets of tetrahedra. Its lowest layers are held at the bulk's places, and their cut bonds are capped with H. Its top was annealed with the learned potential PET-MAD-S 1.6, and r²SCAN+rVV10 then chose among several forms. Its cell has 64 O, 32 Si and 16 H, and one adsorbate on one side, which is 0.61 per nm².", "search": "The learned potential PET-MAD with D3 and another learned potential proposed poses from 240 starts and 58 further moves. DFT took a few steps in 10 trials, and went on to relax 3. The search was for the whole molecule, and didn't look for its reactions, whose products may lie much lower. Starts were put in contact, so a barrier may lie between the gas and a structure here.", "known_errors": "Against 14 measured energies of small molecules on hydroxylated silica, r²SCAN+rVV10 failed our check. It missed them by 0.51 eV on average (95% of their mean), mostly binding too strongly, and changes between like cases by 0.30 eV (326%). The other methods' errors in the energies were 83% in rev-vdW-DF2, 78% in RPBE-D3, 101% in HSE06-D3 and 93% in ωB97M-V. All but one of those cases set a powder against the best site of a small patch of glass, which has deep hollows and strained Si. They leave out additions across a Si–O bond, by a rule made after the first results. On quartz, the one crystal, r²SCAN+rVV10's error was 5%. None of those adsorbates had Ga. In 76 adsorptions of molecules on silicon and, less often, its oxide and nitride, mostly weak ones, the mean differences from our values corrected to CCSD(T) were 8% (0.05 eV) for r²SCAN+rVV10, 10% for rev-vdW-DF2, 12% for ωB97M-V, 15% for RPBE-D3 and 17% for HSE06-D3. In 70 random cases, two searches that were at least as thorough as this one differed by over 0.05 eV in five (by up to 1.2 eV, or about 50%), and in a sixth only one of them found a minimum with the molecule whole. So a lower structure is missed in a few per cent or more. In 25 cases, 1.3 to 2 times the area moved the energy by 0.02 eV on average (1%), and 0.19 at most. In 27 cases on nine crystalline faces, a slab half as thick again moved it by 0.01 eV on average (1%) and 0.08 at most, but on rutile TiO₂(110) the thickness moved it by up to 0.3 eV (12%).", "adsorption_energy_eV": {"r²SCAN+rVV10": -1.44, "rev-vdW-DF2": -1.25, "RPBE-D3": -1.18, "HSE06-D3": -1.44, "ωB97M-V": -1.47}, "agreement": "The 5 functionals agree on the sign. They span 0.29 eV, or 20% of r²SCAN+rVV10's value.", "log10_of_the_desorption_rate_per_s": {"about": "Only an estimate, which takes the binding energy for the barrier. Its prefactor of 1e16 per second is assumed, and could be off by two or three powers of ten. Each 0.1 eV of error in the energy is about another, and r²SCAN+rVV10 mostly binds too strongly, so the true rate is probably higher, and may lie outside the range. A reaction may come first.", "150 °C": {"r²SCAN+rVV10": -1, "range_over_the_functionals": [-2, 2]}, "300 °C": {"r²SCAN+rVV10": 3, "range_over_the_functionals": [3, 6]}}, "in_r²SCAN+rVV10": {"geometry": {"about": "A bond here is a distance within 0.4 Å of the sum of two covalent radii, or 0.3 Å with H.", "binding": "No atom of it is within bonding distance of the surface. It accepts 3 hydrogen bonds.", "hydrogen_bonds_ang": [{"surface O–H···O": 1.74}, {"surface O–H···O": 1.78}, {"surface O–H···O": 2.26}], "height_of_its_lowest_C_over_the_outermost_O_ang": 0.85, "its_most_changed_bonds_free_and_adsorbed_ang": {"Ga–O": [[1.951, 2.0], [1.964, 1.932], [1.964, 1.95], [1.961, 1.971]], "C–O": [[1.271, 1.287], [1.271, 1.287], [1.271, 1.281], [1.271, 1.276]], "C–C": [[1.501, 1.489], [1.501, 1.49], [1.5, 1.492], [1.399, 1.392]]}, "largest_move_in_the_slab_but_for_H_ang": {"O": 0.36}, "shortest_distance_to_its_periodic_images_ang": 4.64}, "parts_of_the_energy_eV": {"straining_the_slab": 0.36, "straining_the_adsorbate": 0.11, "between_its_periodic_images_without_the_slab": -0.02, "joining_the_two_in_those_shapes": -1.89}, "rVV10's_term_within_the_whole_eV": -0.65, "bader_charges_e": {"net_on_the_adsorbate's_atoms": 0.07, "at_its_closest_bonds_before_and_after": {"surface H (which had bonds to 1 O)": [0.62, 0.67], "adsorbate O (which had bonds to 1 C and 1 Ga)": [-1.23, -1.25]}}, "dipole_of_the_free_adsorbate_debye": 0.65, "shift_of_the_vacuum_level_on_adsorption_eV": -0.76, "other_relaxed_structures": [{"binding": "No atom of it is within bonding distance of the surface. It accepts 2 hydrogen bonds.", "energy_from_the_same_zero_eV": -1.35}], "structure": {"about": "In Å, from the slab's nearest atom, with z along the outward normal.", "cell_ang": [[12.857, 0.0, 0.0], [-2.052, 12.692, 0.0], [0.0, 0.0, 32.0]], "adsorbate": ["Ga 0.90 1.19 2.77", "C 2.18 -2.57 1.38", "C 1.45 -1.57 2.20", "O 1.83 -0.36 2.03", "C 0.44 -1.98 3.08", "C -0.25 -1.15 3.96", "C -1.25 -1.73 4.91", "O -0.10 0.12 4.05", "H 3.25 -2.42 1.47", "H 1.93 -3.60 1.63", "H 1.94 -2.40 0.32", "H 0.22 -3.04 3.11", "H -2.21 -1.24 4.76", "H -0.94 -1.51 5.93", "H -1.37 -2.81 4.79", "C 3.54 3.65 0.50", "C 3.03 2.79 1.61", "O 1.85 2.30 1.45", "C 3.81 2.62 2.75", "C 3.40 1.99 3.93", "C 4.34 1.92 5.10", "O 2.26 1.47 4.12", "H 4.62 3.79 0.56", "H 3.06 4.63 0.56", "H 3.27 3.22 -0.46", "H 4.81 3.05 2.73", "H 4.53 0.87 5.33", "H 3.84 2.35 5.98", "H 5.28 2.43 4.92", "C -2.77 0.20 1.04", "C -1.77 1.09 1.68", "O -0.54 0.82 1.44", "C -2.19 2.14 2.50", "C -1.32 2.97 3.23", "C -1.86 4.17 3.94", "O -0.07 2.79 3.33", "H -2.47 -0.03 0.02", "H -2.78 -0.75 1.58", "H -3.78 0.61 1.03", "H -3.25 2.34 2.56", "H -1.61 4.09 5.00", "H -1.36 5.06 3.56", "H -2.94 4.28 3.82"], "nearest_atoms_of_the_slab": ["H 0.00 0.00 0.00", "H 0.69 2.90 0.24", "H 3.05 -0.02 0.16", "O 2.72 1.56 -2.15", "O -2.64 0.83 -2.32", "O 0.54 -0.49 -0.65", "O 4.18 -3.59 -0.70", "O -3.84 -1.49 -1.73", "O 1.57 4.92 -1.74", "O -0.01 3.28 -0.33", "O 4.10 5.02 -2.43", "H 5.07 -3.34 -0.44", "O 1.06 -2.35 -2.35", "Si -2.78 -0.74 -2.70", "H -2.32 2.92 -0.41", "O 5.33 1.72 -1.72", "Si 4.05 0.72 -1.74", "O 5.88 6.09 -0.74", "O -3.23 2.91 -0.74", "O -1.32 -1.37 -2.45", "O 3.91 0.12 -0.25", "Si 0.32 3.90 -1.78", "H 6.80 6.09 -0.44", "Si -3.46 2.22 -2.21", "Si 0.22 -0.98 -2.15", "Si 2.64 5.64 -2.72", "Si 5.65 5.41 -2.21", "O 6.50 4.04 -2.33"]}}, "orbital_levels_from_the_vacuum_eV": {"about": "A thin slab's edges differ from a thick crystal's, and may be those of either face. An empty level within 1.2 eV of the vacuum is left out.", "r²SCAN+rVV10": {"clean_slab_over_the_whole_zone": {"highest_filled": -8.31, "lowest_empty": -1.59}, "free_adsorbate": {"highest_filled": -5.63, "lowest_empty": -1.92}, "with_the_adsorbate_on_the_mesh": {"highest_filled": -5.83, "lowest_empty": -2.25, "shares_of_those_on_the_adsorbate": [0.99, 0.98]}}, "HSE06": {"clean_slab_over_the_whole_zone": {"highest_filled": -9.17, "lowest_empty": -1.4}, "free_adsorbate": {"highest_filled": -6.12, "lowest_empty": -1.58}, "with_the_adsorbate_on_the_mesh": {"highest_filled": -6.3, "lowest_empty": -1.9, "shares_of_those_on_the_adsorbate": [0.99, 0.98]}}}, "runs_below": "They are those on the slab with its adsorbate, and any that ran out of memory. The references' had like inputs, and are left out with their warnings. The first steps were stopped after six on purpose, which the DFT code can call a failure.", "run_times": ["relaxations with a learned potential, and not DFT (155 atoms): 90 s on one shared H100.", "search for poses with the learned potential PET-MAD-S 1.6.0 and D3 (155 atoms): 2,439 s on 16 vCPUs (AMD EPYC).", "r²SCAN+rVV10 first steps from several poses in the DFT code, 3 runs (155 atoms): 271 to 605 s each on 8 vCPUs (AMD EPYC).", "r²SCAN+rVV10 relaxation, 3 runs (155 atoms): 201 to 564 s each on 8 vCPUs (AMD EPYC, Intel Xeon).", "run in the DFT code that needed more memory, 3 runs: 83 to 143 s each on 8 vCPUs (AMD EPYC).", "r²SCAN+rVV10 single point, 2 runs (155 atoms): 126 to 131 s each on 16 vCPUs (AMD EPYC).", "rev-vdW-DF2 and RPBE single points (155 atoms): 73 s on 8 vCPUs (AMD EPYC).", "HSE06 single point (155 atoms): 13 s on one H200.", "ωB97M-V single point (155 atoms): 22 s on one H200."]}